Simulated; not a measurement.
{"formula": "Ga2S3", "space_group": "C2/m", "property": "effective masses", "method": {"name": "r²SCAN+rVV10 without spin–orbit coupling or phonons, as the bare bands' conductivity masses, averaged over each edge's carriers at 300 K", "program": "The DFT code and BoltzTraP2 26.3.1", "known_error": "In our tests against HSE06 with spin–orbit coupling, r²SCAN's mean masses were 8% off for the electrons of 12 semiconductors and 13% off for the holes of nine, which were mostly too light."}, "notes": ["The layers lie in the ab plane.", "A carrier's mass is the harmonic mean over directions.", "The distance to the next band is the least at one k-point, among the states within 0.1 eV of the edge.", "Coordinates of k are in the reciprocal axes of the conventional cell.", "The remaining notes are on the crystal's structure and ground state.", "The gap in r²SCAN+rVV10 is typically 20 to 30% too narrow, by our tests."], "caution": "The crystal's structure or ground state is in some doubt; see the notes after the results.", "values": {"electron_mass_mₑ": 0.3, "electron_masses_by_direction_mₑ": {"along b": 0.24, "at 12° from a": 0.26, "at 12° from the normal to the ab plane": 0.5}, "electron_mass_within_layers_mₑ": 0.26, "electron_density_of_states_mass_mₑ": 0.3, "effective_density_of_conduction_states_at_300_K_per_cm3": 4.2e+18, "conduction_bottom_at": "Γ", "distance_to_the_next_conduction_band_eV": 0.39, "hole_mass_mₑ": 1.2, "hole_masses_by_direction_mₑ": {"along b": 0.46, "at 21° from c": 5.7, "at 8° from [101]": 7.3}, "hole_mass_within_layers_mₑ": 0.86, "hole_density_of_states_mass_mₑ": 2.4, "effective_density_of_valence_states_at_300_K_per_cm3": 9.3e+19, "valence_top_at": "zone-boundary point k = (1, 0, −0.5)", "distance_to_the_next_valence_band_eV": 0.16}, "structure": {"cell": {"a": 13.397, "b": 3.691, "c": 9.17, "beta": 97.53}, "sites": [["Ga", "4i", 0.1108, 0, 0.3292], ["Ga", "4i", 0.3609, 0, 0.2702], ["S", "4i", 0.0508, 0, 0.7975], ["S", "4i", 0.2067, 0, 0.1516], ["S", "4i", 0.3648, 0, 0.5232]], "relaxed_in": "r²SCAN+rVV10", "starting_structure": "a calculated one from the Alexandria database"}, "ground_state": {"method": "r²SCAN+rVV10", "program": "dft", "energy_above_hull_meV_per_atom": 53, "magnetic_order": "none"}, "notes_on_the_results": {"notes": ["The remaining notes are on the crystal's structure and ground state.", "The crystal lies 53 meV per atom above another structure of this formula, a measured one (COD 8101056) in space group Cc."]}, "run_times": {"this_property": ["r²SCAN+rVV10 single point with band energies, 6 runs (10 atoms, 48 k-points): from 7 s (bands at 69 k-points) to 11 s (bands at 320 k-points) on 16 vCPUs, summing to 53 s.", "BoltzTraP2, band interpolation and Boltzmann transport (10 atoms, 4 bands, 577 irreducible k-points): 21 s on 4 vCPUs (AMD EPYC).", "Together these used 16 vCPU-minutes."]}}